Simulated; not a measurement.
{"material": "amorphous Zn₃₂Al₂₅In₂₅Zr₁₈ oxide", "nominal_atomic_percent": {"Al": 10.29, "In": 10.29, "O": 58.85, "Zn": 13.17, "Zr": 7.41}, "how_its_cells_were_made": "The learned potential PET-MAD-S 1.6 cooled 6 melts of about 99 atoms (starting temperature 3100 to 3700 K) at 69 to 81 K/ps, with its pressure corrected to DFT's, to 45% of their starting temperature, and then to 300 K in a few ps. VASP, in r²SCAN+rVV10 without spin, then relaxed each glass's atoms and volume at 0 K. Springs kept the hot anions from pairing. So fast a quench leaves more disorder than a real glass has, and the composition may really crystallise or unmix.", "cell": "Number 1 of 6. One cell's values scatter about the glass's.", "atoms_in_the_cell": {"Al": 10, "In": 10, "O": 57, "Zn": 13, "Zr": 7}, "structure": {"method": "A learned potential's quench, last relaxed in r²SCAN+rVV10 by our DFT code.", "cubic_cell_side_angstrom": 10.672, "positions_angstrom": {"Al": [[0.5, 0.27, 6.95], [3.08, 0.37, 1.52], [4.17, 7.71, 4.85], [6.24, 4.05, 9.35], [7.48, 8.86, 0.59], [4.96, 0.15, 3.65], [10.25, 7.86, 1.53], [1.73, 8.66, 0.17], [4.8, 1.52, 8.52], [5.67, 3.83, 1.75]], "In": [[4.54, 7.01, 9.61], [10.17, 2.91, 5.08], [5.86, 7.01, 2.05], [9.12, 7.51, 9.28], [8.26, 9.78, 3.67], [1.95, 3.27, 7.45], [2.82, 6.15, 2.05], [0.18, 1.18, 2.25], [6.48, 1.04, 0.74], [1.19, 5.89, 9.39]], "O": [[6.67, 2.46, 2.23], [3.98, 1.51, 4.13], [7.51, 7.86, 8.01], [5.44, 0.47, 9.77], [4.55, 9.42, 4.7], [2.6, 2.01, 1.02], [9.16, 3.45, 8.01], [10.03, 6.27, 2.25], [5.25, 3.39, 0.04], [6.8, 5.15, 2.09], [0.84, 1.86, 6.36], [3.35, 3.86, 5.92], [10.11, 9.11, 2.78], [5.64, 5.48, 8.49], [9.52, 0.25, 7.65], [1.03, 2.66, 3.51], [0.59, 4.57, 6.32], [10.64, 1.16, 0.18], [1.95, 5.1, 3.59], [9.34, 1.09, 3.64], [1.47, 10.48, 8.33], [6.85, 0.07, 7.31], [8.5, 7.43, 0.73], [8.09, 9.49, 9.76], [6.59, 0.31, 4.32], [1.73, 4.96, 0.69], [8.18, 2.41, 5.68], [9.74, 3.59, 1.31], [8.69, 8.62, 5.4], [4.64, 8.56, 8.26], [0.98, 3.21, 9.39], [2.43, 7.67, 5.06], [6.1, 2.73, 8.15], [4.11, 0.58, 7.24], [9.89, 5.54, 9.99], [4.23, 7.2, 3.18], [4.38, 5.82, 0.64], [1.87, 10.55, 2.78], [0.64, 9.78, 5.64], [2.89, 4.98, 8.59], [4.75, 0.09, 1.93], [4.09, 3.94, 2.47], [0.03, 7.16, 4.64], [9.37, 4.51, 3.94], [10.56, 6.96, 7.83], [8.18, 5.83, 6.08], [7.46, 7.64, 3.28], [4.98, 6.62, 5.95], [8.21, 1.67, 9.77], [3.32, 2.35, 9.01], [10.66, 8.54, 10.56], [7.6, 10.19, 1.66], [1.55, 7.9, 1.83], [2.46, 7.5, 9.8], [5.9, 8.16, 0.3], [7.72, 4.34, 10.22], [2.58, 10.15, 0.11]], "Zn": [[10.45, 8.13, 6.33], [1.73, 1.1, 9.81], [9.5, 0.06, 9.76], [6.22, 9.52, 8.86], [7.56, 2.01, 3.88], [4.19, 5.22, 7.03], [0.33, 4.49, 2.64], [5.39, 10.48, 6.1], [3.2, 9.75, 8.16], [1.47, 5.92, 5.26], [6.62, 6.59, 6.93], [9.61, 5.15, 7.18], [8.21, 9.43, 7.01]], "Zr": [[8.83, 6.48, 4.32], [7.93, 1.84, 7.57], [1.23, 8.92, 3.9], [3.11, 3.65, 10.66], [9.69, 3.11, 9.98], [3.0, 3.17, 4.02], [8.61, 5.25, 1.13]]}}, "density": {"method": "The volume that VASP's r²SCAN+rVV10 gave after the learned potential's quench.", "known_error": "It was 4% from the measured density (root mean square) in 45 oxide glasses and dense films.", "g_per_cm3": 5.22}, "thermal_conductivity": {"method": "Calculated by the harmonic theory of Allen and Feldman, in r²SCAN+rVV10 without spin, by our plane-wave PAW DFT code. That relaxed the cell's atoms again at its volume, to 0.003 eV/Å, and found its force constants by perturbation theory, at 500 eV and Γ. They were interpolated to 4×4×4 wavevectors, with the long-ranged forces of the Born charges. A mode's diffusivity sums its couplings to the others by the heat flux, and we gave that sum's delta function a Gaussian's standard deviation of 1.1 meV, which is four spacings of the lower half of the modes. The modes have Bose–Einstein statistics, and the structure is frozen at every temperature. Anharmonicity, the long free paths of sound waves, any electrons' heat and a film's interfaces are left out.", "known_error": "It usually reads low, and it failed its check on films. For about 55 bulk oxide glasses at room temperature, it gave a median 0.8 of the measured value, and 0.65 to 1.1 for eight in ten. About a quarter of those were measured as diffusivities, which we multiplied by our own heat capacities. For 19 oxide and nitride films the median was 0.8 too, but that range was 0.5 to 1.6, and it predicted the changes between one laboratory's films no better than assuming none. In–Zn and In–Ga–Zn oxides read 0.45 to 0.75, and no oxide of Hf or Zr could be checked. Other temperatures are nearly unchecked, and the cold values can be much lower still, as Si₃N₄'s was at 100 K.", "at_300_k_w_per_m_k": 0.797, "along_x_y_and_z_at_300_k_w_per_m_k": [0.813, 0.777, 0.8], "by_temperature_w_per_m_k": {"100 K": 0.429, "150 K": 0.577, "200 K": 0.678, "250 K": 0.748, "300 K": 0.797, "400 K": 0.857, "500 K": 0.89, "600 K": 0.91}}, "dielectric_response": {"method": "Perturbation theory in r²SCAN+rVV10 by our DFT code, on a shifted 2×2×2 mesh, with the ions' part from the harmonic modes at Γ. One soft mode can dominate that part in a cell.", "known_error": "These weren't themselves checked against measurements. In 356 oxide cells both constants were a median 2% above those of a method in VASP, whose static constant erred by about 25% against measured oxides. That one was 1.6 to 1.8 times too high for five of nine films with much La or Zr, and only 0.4 to 0.6 of the four highest measured constants, those of Nb₂O₅, SrTa₂O₆, LaLuO₃ and a bismuth borate.", "electronic_dielectric_constant": 3.83, "static_dielectric_constant": 15.6, "mean_born_charges_e": {"Al": 2.8, "In": 3.24, "O": -2.12, "Zn": 2.1, "Zr": 4.76}}, "run_times": ["r²SCAN+rVV10 relaxation, perturbation theory with a field and Allen–Feldman sums in our DFT code (97 atoms): 478 s on 16 vCPUs (AMD EPYC)."]}